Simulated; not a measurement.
{"formula": "HfCuGe", "space_group": "I4/mmm", "property": "vacancy", "of": {"defect": "Cu vacancy", "charge": 0}, "method": {"name": "r²SCAN supercell, relaxed in a fixed cell", "program": "dft", "known_error": "In 25 pure metals the vacancy's energy was 0.3 eV from the measured one on average and up to 1.1 eV off; no alloy or metallic compound was checked, and of magnetic compounds only two oxides, whose O vacancies were 0.3 and 0.9 eV too high."}, "notes": ["It is in a supercell of 54 atoms that repeats every 10.4 Å.", "In the compound the chemical potential of Cu is at most its element's, and wherever it is lower, the vacancy costs less by as much.", "The values leave out spin–orbit coupling."], "structure": {"cell": {"a": 3.766, "c": 13.452}, "sites": [["Hf", "4e", 0, 0, 0.1692], ["Cu", "4c", 0, 0.5, 0], ["Ge", "4e", 0, 0, 0.3728]], "relaxed_in": "r²SCAN", "starting_structure": "a calculated one from the Materials Project"}, "values": {"formation_energy_with_its_atom_put_in_its_element_eV": 1.2, "the_same_with_no_atom_moved_eV": 1.3, "element_as": "fcc Cu (space group Fm-3m)", "change_of_net_moment_muB": 0.0}, "ground_state": {"method": "r²SCAN", "program": "dft", "energy_above_hull_meV_per_atom": 0, "magnetic_order": "none"}, "notes_on_the_results": {"notes": ["Relaxing moves the nearest atoms: 4 Ge by 0.06 Å inwards; 4 Cu by 0.04 Å outwards; 4 Hf by 0.01 Å inwards.", "A learned potential (PET-OMat) gave DFT its first guess, and found no other low minimum by pushing the atoms around this vacancy."]}, "run_times": {"this_property": ["The learned potential PET-OMat, relaxations of a supercell with a vacancy (53 atoms, 1 defect position): 36 s on 16 vCPUs (AMD EPYC).", "r²SCAN relaxation in a fixed cell, 2 runs (16 k-points): 27 s (54 atoms, 4 steps) and 28 s (53 atoms, 5 steps) on 16 vCPUs (AMD EPYC).", "r²SCAN single point, 4 runs (53 atoms): from 35 s (16 k-points) to 1.8 min (192 k-points) on 16 vCPUs (AMD EPYC), summing to 3.8 min.", "r²SCAN single point, 2 runs (6 atoms): 7 s (144 k-points) and 20 s (1,728 k-points) on 4 vCPUs.", "Together these used 87 vCPU-minutes.", "Its runs, timed or not, include those on the perfect crystal, but not any shared ones behind its element's energy."]}}